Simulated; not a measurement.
{"formula": "IrSiTe", "space_group": "P2_1/c", "property": "infrared spectrum", "method": {"name": "r²SCAN, from the harmonic vibrations at Γ and the Born charges", "program": "dft", "known_error": "In our tests of r²SCAN on 200 measured infrared and Raman lines of 41 crystals, half of the frequencies were within 1.6% and nine in ten within 7%, soft ones worst, but no intensity was compared with a measurement."}, "notes": ["By symmetry, the optical modes are 9Ag + 9Bg, seen in Raman spectra alone; and 8Au + 7Bu, seen in infrared spectra alone.", "Only a few kinds of bond are examined in naming a mode's motion, so it may also stretch others.", "The lines are at their harmonic, transverse frequencies. Stability away from Γ wasn't calculated. Intensities are areas, averaged over directions and for a mole of the formula as it's written. A relative one has the largest as 100, and is null where symmetry forbids the line. Brackets give the direction of the field that is absorbed. Only the main shares of the kinetic energy are given.", "The values leave out spin–orbit coupling."], "caution": "The crystal's structure or ground state is in some doubt; see the notes after the results.", "values": {"infrared_active_lines": 15, "strongest_line_cm-1": 338, "its_intensity_km_per_mol": 457, "total_intensity_km_per_mol": 1571, "highest_polar_longitudinal_frequency_cm-1": 446, "lines": [{"frequency_cm-1": 93, "symmetry": "Ag", "relative_intensity": null, "raman_active": true, "kinetic_energy": "Te 52%, Ir 42%"}, {"frequency_cm-1": 96, "symmetry": "Bg", "relative_intensity": null, "raman_active": true, "kinetic_energy": "Te 47%, Ir 45%"}, {"frequency_cm-1": 111, "symmetry": "Au (∥ b)", "relative_intensity": 0, "raman_active": false, "kinetic_energy": "Ir 64%, Te 34%"}, {"frequency_cm-1": 118, "symmetry": "Bg", "relative_intensity": null, "raman_active": true, "kinetic_energy": "Ir 65%, Te 31%"}, {"frequency_cm-1": 119, "symmetry": "Ag", "relative_intensity": null, "raman_active": true, "kinetic_energy": "Ir 55%, Te 42%"}, {"frequency_cm-1": 127, "symmetry": "Au (∥ b)", "relative_intensity": 4, "raman_active": false, "kinetic_energy": "Ir 48%, Te 47%"}, {"frequency_cm-1": 149, "symmetry": "Bu (⊥ b)", "relative_intensity": 0, "raman_active": false, "kinetic_energy": "Ir 82%, Te 16%"}, {"frequency_cm-1": 156, "symmetry": "Ag", "relative_intensity": null, "raman_active": true, "kinetic_energy": "Te 61%, Ir 38%"}, {"frequency_cm-1": 160, "symmetry": "Bg", "relative_intensity": null, "raman_active": true, "kinetic_energy": "Te 66%, Ir 31%"}, {"frequency_cm-1": 161, "symmetry": "Au (∥ b)", "relative_intensity": 0, "raman_active": false, "kinetic_energy": "Ir 51%, Te 48%"}, {"frequency_cm-1": 163, "symmetry": "Bu (⊥ b)", "relative_intensity": 14, "raman_active": false, "kinetic_energy": "Te 57%, Ir 42%"}, {"frequency_cm-1": 169, "symmetry": "Ag", "relative_intensity": null, "raman_active": true, "kinetic_energy": "Te 50%, Ir 46%"}, {"frequency_cm-1": 172, "symmetry": "Au (∥ b)", "relative_intensity": 7, "raman_active": false, "kinetic_energy": "Te 60%, Ir 39%"}, {"frequency_cm-1": 172, "symmetry": "Bg", "relative_intensity": null, "raman_active": true, "kinetic_energy": "Te 55%, Ir 44%"}, {"frequency_cm-1": 172, "symmetry": "Ag", "relative_intensity": null, "raman_active": true, "kinetic_energy": "Ir 50%, Te 49%"}, {"frequency_cm-1": 174, "symmetry": "Bu (⊥ b)", "relative_intensity": 3, "raman_active": false, "kinetic_energy": "Te 84%, Ir 15%"}, {"frequency_cm-1": 180, "symmetry": "Bu (⊥ b)", "relative_intensity": 11, "raman_active": false, "kinetic_energy": "Te 63%, Ir 36%"}, {"frequency_cm-1": 181, "symmetry": "Au (∥ b)", "relative_intensity": 5, "raman_active": false, "kinetic_energy": "Te 67%, Ir 33%"}, {"frequency_cm-1": 184, "symmetry": "Bg", "relative_intensity": null, "raman_active": true, "kinetic_energy": "Ir 67%, Te 32%"}, {"frequency_cm-1": 194, "symmetry": "Ag", "relative_intensity": null, "raman_active": true, "kinetic_energy": "Ir 59%, Te 40%"}, {"frequency_cm-1": 201, "symmetry": "Bg", "relative_intensity": null, "raman_active": true, "kinetic_energy": "Te 58%, Ir 42%"}, {"frequency_cm-1": 289, "symmetry": "Ag", "relative_intensity": null, "raman_active": true, "kinetic_energy": "Si 92%"}, {"frequency_cm-1": 300, "symmetry": "Bu (⊥ b)", "relative_intensity": 60, "raman_active": false, "kinetic_energy": "Si 94%"}, {"frequency_cm-1": 303, "symmetry": "Au (∥ b)", "relative_intensity": 53, "raman_active": false, "kinetic_energy": "Si 92%"}, {"frequency_cm-1": 304, "symmetry": "Bg", "relative_intensity": null, "raman_active": true, "kinetic_energy": "Si 94%", "motion": "stretches Ir–Si"}, {"frequency_cm-1": 306, "symmetry": "Ag", "relative_intensity": null, "raman_active": true, "kinetic_energy": "Si 95%", "motion": "stretches Ir–Si"}, {"frequency_cm-1": 321, "symmetry": "Bg", "relative_intensity": null, "raman_active": true, "kinetic_energy": "Si 92%"}, {"frequency_cm-1": 328, "symmetry": "Au (∥ b)", "relative_intensity": 1, "raman_active": false, "kinetic_energy": "Si 96%", "motion": "stretches Ir–Si"}, {"frequency_cm-1": 338, "symmetry": "Bu (⊥ b)", "relative_intensity": 100, "raman_active": false, "kinetic_energy": "Si 91%", "motion": "stretches Ir–Si"}, {"frequency_cm-1": 423, "symmetry": "Ag", "relative_intensity": null, "raman_active": true, "kinetic_energy": "Si 97%", "motion": "stretches Ir–Si"}, {"frequency_cm-1": 429, "symmetry": "Bu (⊥ b)", "relative_intensity": 49, "raman_active": false, "kinetic_energy": "Si 95%", "motion": "stretches Ir–Si"}, {"frequency_cm-1": 429, "symmetry": "Au (∥ b)", "relative_intensity": 35, "raman_active": false, "kinetic_energy": "Si 94%", "motion": "stretches Ir–Si"}, {"frequency_cm-1": 476, "symmetry": "Bg", "relative_intensity": null, "raman_active": true, "kinetic_energy": "Si 97%", "motion": "stretches Ir–Si"}]}, "structure": {"cell": {"a": 6.358, "b": 6.289, "c": 6.363, "beta": 113.54}, "sites": [["Ir", "4e", 0.2108, 0.016, 0.2058], ["Si", "4e", 0.143, 0.1477, 0.8328], ["Te", "4e", 0.3405, 0.6191, 0.1417]], "relaxed_in": "r²SCAN", "starting_structure": "a calculated one from the Alexandria database"}, "ground_state": {"method": "r²SCAN", "program": "dft", "energy_above_hull_meV_per_atom": 0, "magnetic_order": "none"}, "notes_on_the_results": {"notes": ["The Born charges, as means over directions and each element's atoms, are −4.54 for Ir, 3.39 for Si and 1.15 for Te. A line's dipole needn't follow from the mean Born charges, since their principal values run from 0.85 to 1.54 for Te.", "The remaining notes are on the crystal's structure and ground state.", "Without spin–orbit coupling, a narrow gap in r²SCAN of a compound of Sb, Te, Hg or Tl can be too wide as well as too narrow."]}, "run_times": {"this_property": ["r²SCAN DFPT Γ-point phonons, permittivity and Born charges with their ground state (12 atoms, 90 k-points, 504-point k-mesh for the density and further k-points of its own for the field's response): 6.7 min on 16 vCPUs (Intel Xeon)."]}}